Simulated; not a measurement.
{"formula": "YInO3", "space_group": "P6_3cm", "property": "relaxed structure and ground state", "method": {"name": "revPBE", "program": "dft", "in_general": "The crystal is relaxed with density functional theory in a plane-wave PAW code, using revPBE, a GGA functional, with spin. DFT starts from a learned potential's guess (PET-MAD or PET-OMat) where that lies near the starting structure, and from the starting structure too where the guess goes far. A few collinear magnetic orders are tried wherever a moment survives, and the relaxation keeps the starting symmetry unless such an order lowers it. All this is at 0 K, for perfectly ordered crystals, without zero-point energy, spin–orbit coupling, a Hubbard U or long-range dispersion forces."}, "values": {"volume_Å3_per_atom": 14.64, "density_g_per_cm3": 5.71, "formation_energy_eV_per_atom": -2.414, "band_gap_eV": 2.08, "least_direct_gap_eV": 2.24, "magnetic_order": "none"}, "structure": {"cell": {"a": 6.387, "c": 12.433}, "sites": [["Y", "2a", 0, 0, 0], ["Y", "4b", "1/3", "2/3", 0.0346], ["In", "6c", 0.3335, 0, 0.2694], ["O", "2a", 0, 0, 0.3028], ["O", "4b", "1/3", "2/3", 0.24], ["O", "6c", 0.3063, 0, 0.0975], ["O", "6c", 0.3623, 0, 0.4394]], "relaxed_in": "revPBE", "starting_structure": "a measured one from the Crystallography Open Database", "before_relaxation": {"space_group": "P6_3cm", "cell": {"a": 6.26, "c": 12.249}, "sites": [["Y", "2a", 0, 0, 0], ["Y", "4b", "1/3", "2/3", 0.0312], ["In", "6c", 0.334, 0, 0.2664], ["O", "2a", 0, 0, 0.2803], ["O", "4b", "1/3", "2/3", 0.2344], ["O", "6c", 0.309, 0, 0.0966], ["O", "6c", 0.3679, 0, 0.4361]]}}, "measured": ["Measured at an unlisted temperature: a = 6.260 Å and c = 12.249 Å (Pistorius and Kruger, Journal of Inorganic and Nuclear Chemistry 38, 1471, 1976; COD 4031663). The relaxed volume is 5.7% larger. In the measured cell, the relaxed fractional coordinates put every atom within 0.23 Å of its measured place."], "notes_on_the_results": {"notes": ["Relaxed YInO₃: space group P6_3cm, 30 atoms in the primitive cell, 14.64 Å³ per atom, 5.71 g/cm³", "Neighbours: Y1 and Y2 have 7 O at 2.30 to 2.55 Å. In has 5 O at 2.12 to 2.17 Å [InO₅ trigonal bipyramid]. O1 and O2 have 3 In at 2.16 to 2.17 Å and 1 Y at 2.45 to 2.55 Å. O3 and O4 have 1 In at 2.12 to 2.15 Å and 3 Y at 2.30 to 2.43 Å. The shortest Y–In distance is 3.57 Å, In–In 3.69 Å and Y–Y 3.69 Å.", "DFT ends in this structure both from the starting structure and from a learned potential's guess.", "Formation energy: −2.414 eV per atom, from hcp Y (space group P6_3/mmc), tetragonal In (space group I4/mmm) and O₂ molecules.", "Magnetism: no moments survive from a start with parallel spins.", "Band gap (revPBE): 2.08 eV, indirect, from a point near k = (0.38, 0, 0) to Γ. The least direct gap is 2.24 eV, at Γ. Here k is in the reciprocal axes of the conventional cell."]}, "run_times": {"this_calculation": ["revPBE single point, 3 runs (30 atoms): from 21 s (108 k-points) to 31 s (32 k-points, spin-polarised) on 4 vCPUs, summing to 82 s.", "revPBE relaxation, 2 runs (30 atoms, 32 k-points): 33 s (6 steps) and 34 s (5 steps) on 4 vCPUs.", "revPBE single point with band energies (30 atoms, 32 k-points, bands at 40 k-points): 10 s on 16 vCPUs (AMD EPYC).", "revPBE single point with band energies (30 atoms, 32 k-points, bands at 13 k-points): 15 s on 4 vCPUs (AMD EPYC).", "Together these used 14 vCPU-minutes."]}}